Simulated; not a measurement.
{"formula": "Ag4Au3Sn2", "space_group": "C2/m", "property": "orbital make-up of the electronic states", "method": {"name": "r²SCAN, with Löwdin's projections of the states", "program": "our DFT code", "known_error": "In our tests on 61 crystals, our DFT code and VASP agreed within 0.05 eV on a centre and 1 point on a share nine times in ten, but another choice of orbitals often changes a share by 10 to 60% of itself, and typically moves a centre by 0.1 eV, or by 0.3 for an early metal's d and 0.7 for a metal's p."}, "notes": ["Our DFT code projects the states on free atoms' orbitals, made orthogonal by Löwdin's method, and our own script averages over energy, so counts and shares are approximate.", "A shell's centre is the mean energy of the middle 80% of its filled states, over all its element's atoms, and its marks are the means around their 10% and 90% points. Its count includes its share of the bonds, so a formally empty shell has one too.", "Energies are from the Fermi level, and states are counted down to −12 eV, or −17 for Sn 5s and Sn 5p. A shell may have gaps between its marks, so its centre is a mean and needn't be a level. Weight in a distant band can pull a mark far out, and the centre too.", "Densities of states are of both spins, and are converged to about 5%, except beside narrow peaks and in dips. Those at the Fermi level are averaged over about 0.1 eV, so beside a steep edge they take in its tail.", "The rest of the states lies in shells that aren't named, such as most elements' outer s, or in no orbital, as between the atoms. Most metals' empty p shells aren't projected on, so their neighbours' counts and shares take in part of that weight.", "These states are calculated without spin–orbit coupling, which would split Au 5d and Sn 5p."], "values": {"filled_shells": {"Ag 4d": {"electrons_per_atom": 9.8, "centre_eV": -4.99, "lower_mark_eV": -6.3, "upper_mark_eV": -3.6}, "Au 5d": {"electrons_per_atom": 9.7, "centre_eV": -4.73, "lower_mark_eV": -6.2, "upper_mark_eV": -3.2}, "Sn 5s": {"electrons_per_atom": 1.7, "centre_eV": -7.43, "lower_mark_eV": -9.9, "upper_mark_eV": -1.5}, "Sn 5p": {"electrons_per_atom": 3.0, "centre_eV": -3.83, "lower_mark_eV": -6.9, "upper_mark_eV": -0.6}}, "states_at_the_fermi_level_per_eV_per_atom": 0.3, "mean_states_per_eV_per_atom_in_ranges_from_the_fermi_level": {"−1.5 to 0 eV": 0.3, "−0.3 to 0 eV": 0.3, "0 to 0.3 eV": 0.29, "0 to 1.5 eV": 0.29}, "shares_at_the_fermi_level_percent": {"Sn 5p": 40, "Au 5d": 10, "Ag 4d": 8, "Sn 5s": 7, "the rest": 35}, "states_at_the_fermi_level_per_eV_per_atom_of_its_element": {"Ag 4d": 0.054, "Au 5d": 0.087, "Sn 5s": 0.099, "Sn 5p": 0.54}}, "structure": {"cell": {"a": 9.656, "b": 4.216, "c": 8.939, "beta": 112.28}, "sites": [["Ag", "4i", 0.005, 0, 0.6661], ["Ag", "4i", 0.3307, 0, 0.1105], ["Au", "2a", 0, 0, 0], ["Au", "4i", 0.3366, 0, 0.4454], ["Sn", "4i", 0.3355, 0, 0.7728]], "relaxed_in": "r²SCAN", "starting_structure": "a calculated one from the Alexandria database"}, "ground_state": {"method": "r²SCAN", "program": "our DFT code", "energy_above_hull_meV_per_atom": 63, "magnetic_order": "none"}, "notes_on_the_results": {"notes": ["Within 1.5 eV of the Fermi level the density of states, per eV and atom and averaged over about 0.1 eV, is highest (0.31) at −0.05 eV. Within 1.5 eV of the Fermi level it is lowest (0.25) at +1.35 eV."]}, "run_times": {"this_property": ["Our DFT code, r²SCAN single point with density of states (9 atoms, 10×10×10 k-mesh, 18×18×18 k-mesh for the density of states): 90 s on 16 vCPUs (AMD EPYC)."]}}